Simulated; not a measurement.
{"formula": "Sr2ZnTeS5", "space_group": "Cmc2_1", "property": "effective masses", "method": {"name": "r²SCAN without spin–orbit coupling or phonons, as the bare bands' conductivity masses, averaged over each edge's carriers at 300 K", "program": "The DFT code and BoltzTraP2 26.3.1", "known_error": "In our tests against HSE06 with spin–orbit coupling, r²SCAN's mean masses were 8% off for the electrons of 12 semiconductors and 13% off for the holes of nine, which were mostly too light."}, "notes": ["A carrier's mass is the harmonic mean over directions.", "The distance to the next band is the least at one k-point, among the states within 0.1 eV of the edge.", "Spin–orbit coupling on its heavy atoms can change the masses markedly.", "Values are capped at 50 mₑ. A heavier mass is only rough, and the interpolation's noise can make it far too light.", "Coordinates of k are in the reciprocal axes of the conventional cell."], "caution": "The crystal's structure or ground state is in some doubt; see the notes after the results.", "structure": {"cell": {"a": 3.979, "b": 17.471, "c": 12.392}, "sites": [["Sr", "4a", 0, 0.097, 0], ["Sr", "4a", 0, 0.1228, 0.3706], ["Zn", "4a", 0, 0.4418, 0.227], ["Te", "4a", 0, 0.2192, 0.6524], ["S", "4a", 0, 0.056, 0.6275], ["S", "4a", 0, 0.2717, 1.0027], ["S", "4a", 0, 0.3004, 0.2953], ["S", "4a", 0, 0.3601, 0.6782], ["S", "4a", 0, 0.499, 0.3913]], "relaxed_in": "r²SCAN", "starting_structure": "a calculated one from the Alexandria database"}, "values": {"electron_mass_mₑ": 0.37, "electron_masses_by_direction_mₑ": {"along a": 0.16, "along c": 0.58, "along b": "over 50"}, "electron_density_of_states_mass_mₑ": 1.1, "effective_density_of_conduction_states_at_300_K_per_cm3": 2.8e+19, "conduction_bottom_at": "zone-boundary point k = (0, 1, 0)", "distance_to_the_next_conduction_band_eV": 0.42, "hole_mass_mₑ": 0.48, "hole_masses_by_direction_mₑ": {"along a": 0.32, "along c": 0.56, "along b": 0.73}, "hole_density_of_states_mass_mₑ": 0.74, "effective_density_of_valence_states_at_300_K_per_cm3": 1.6e+19, "valence_top_at": "near k = (0.28, 1, 0)", "distance_to_the_next_valence_band_eV": 0.38}, "ground_state": {"method": "r²SCAN", "program": "dft", "energy_above_hull_meV_per_atom": 52, "magnetic_order": "none"}, "notes_on_the_results": {"notes": ["Electrons, whose edge lies at the zone-boundary point k = (0, 1, 0): 0.16 mₑ along a, 0.58 along c and 82 along b, with a harmonic mean of 0.37. Their density-of-states mass, with all bands and valleys, is 1.08 mₑ. At the edge's own wavevector, the next band lies 0.62 eV higher. Among the states within 0.1 eV of the edge, that vertical distance falls to about 0.42 eV.", "The remaining notes are on the crystal's structure and ground state.", "Without spin–orbit coupling, a narrow gap in r²SCAN of a compound of Sb, Te, Hg or Tl can be too wide as well as too narrow."]}, "run_times": {"this_property": ["r²SCAN single point with band energies, 6 runs (18 atoms, 81 k-points): from 18 s (bands at 34 k-points) to 73 s (bands at 320 k-points) on 16 vCPUs (AMD EPYC), summing to 4.7 min.", "r²SCAN single point with band energies (18 atoms, 81 k-points, bands at 1 k-point): 30 s on 4 vCPUs (AMD EPYC).", "BoltzTraP2, band interpolation and Boltzmann transport (18 atoms, 5 bands, 699 irreducible k-points): 16 s on 4 vCPUs (AMD EPYC).", "Together these used 78 vCPU-minutes."]}}